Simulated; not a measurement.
{"formula": "Al0.5Hf0.5B2", "space_group": "P6/mmm", "property": "random alloy", "of": {"alloy": "Al1-xHfxB2", "x": 0.5}, "method": {"name": "r²SCAN on a special quasirandom cell of 60 atoms, at 0 K and without the entropy of mixing", "program": "The DFT code, and icet 4.0 for the arrangement", "known_error": "We have no test on such alloys, and in our tests on eight alloys of two metals, the mixing energy missed the measured or fitted one by 17 meV per atom on average, and by 48 in Cu–Au."}, "notes": ["Neither end member was found to have moments, and the cell was calculated without spin.", "The distances are means over each shared site's 12 nearest atoms.", "The formation energy is relative to fcc Al, hcp Hf and α-rhombohedral B."], "values": {"mixing_energy_meV_per_atom": 79.4, "interaction_parameter_eV_per_shared_site": 0.953, "formation_energy_eV_per_atom": -0.478, "density_g_per_cm3": 7.42, "volume_Å3_per_atom": 9.28, "volume_above_vegards_law_percent": 1.5, "mean_nearest_neighbour_distances_Å": {"Al–B": 2.45, "Hf–B": 2.48}}, "structure": {"cell": {"a": 3.051, "c": 3.454}, "sites": [[{"Al": 0.5, "Hf": 0.5}, "1a", 0, 0, 0], ["B", "2d", "1/3", "2/3", 0.5]], "relaxed_in": "r²SCAN", "starting_structure": "one between the relaxed AlB2 and HfB2, both begun in the structure of AlB2, which is a calculated one from the Materials Project"}, "ground_state": {"method": "r²SCAN", "program": "dft", "energy_above_hull_meV_per_atom": 89}, "notes_on_the_results": {"notes": ["Among measured and predicted phases the hull is of HfB2 (P6/mmm), Al23B50 (P-1) and Al, and lies 10 meV per atom below the end members in this structure, from which the mixing energy is taken.", "The mixing energy takes the end members on the cell's own k-points, and would be 79.3 meV per atom with them on their usual meshes. In our tests on small cells of metals, the k-points left errors of up to 4 meV per atom in the mixing energy.", "The structure is the supercell's average, in AlB2's symmetry, and the atoms lie up to 0.09 Å from its sites. A learned potential took the relaxation's first steps, and DFT finished it."]}, "run_times": {"this_property": ["r²SCAN single point, 3 runs (3 atoms): from 3 s (1,584 k-points, spin-polarised, light settings) to 5 s (448 k-points, spin-polarised) on 4 vCPUs (Intel Xeon), summing to 12 s.", "r²SCAN relaxation, 2 runs (3 atoms): 5 s (1,764 k-points, 5 steps) and 16 s (9,680 k-points, 7 steps) on 4 vCPUs.", "r²SCAN single point with band energies (3 atoms, 2,028 k-points, bands at 580 k-points): 11 s on 4 vCPUs (AMD EPYC 7R43).", "The learned potential PET-MAD, first guess at the structure, which DFT may not use (3 atoms): 10 s on 4 vCPUs (Intel Xeon).", "r²SCAN single point, 7 runs (3 atoms): from 2 s (1,210 k-points, light settings) to 39 s (3,600 k-points) on 4 vCPUs (AMD EPYC), summing to 84 s.", "r²SCAN single point (60 atoms, 180 k-points): 92 s on 16 vCPUs (AMD EPYC).", "r²SCAN relaxation, 4 runs (3 atoms): from 5 s (1,584 k-points, 6 steps) to 8 s (8,379 k-points, 5 steps) on 4 vCPUs (AMD EPYC), summing to 24 s.", "r²SCAN relaxation (60 atoms, 80 k-points, 5 steps): 1.9 min on 16 vCPUs (AMD EPYC).", "r²SCAN single point with band energies (3 atoms, 1,617 k-points, bands at 500 k-points): 9 s on 4 vCPUs (AMD EPYC).", "The learned potential PET-MAD, relaxations of the shaken end members, with the choice of their supercell (60 atoms): 34 s on 4 vCPUs (Intel Xeon).", "icet and the learned potential PET-MAD, search for a special quasirandom structure, and its relaxation to start DFT from (60 atoms): 35 s on 4 vCPUs (AMD EPYC).", "Together these used 71 vCPU-minutes.", "Its runs, timed or not, include those on its pure end members."]}}